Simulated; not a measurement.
{"material": "Ti₂Cu₃ on AlAs(110)", "family": "metallic compounds on III–V and II–VI semiconductors", "design": {"semiconductor": "AlAs", "face": "(110)", "contact": "Ti2Cu3"}, "name": "Ti₂Cu₃ on AlAs(110)", "semiconductor": "AlAs", "semiconductor_face": "(110)", "contact": "Ti2Cu3", "contact_structure": "relaxed from COD 1525232", "contact_space_group": "P4/nmm", "spin": "none, so any magnetic order is left out", "terminating_element": null, "segregated_element": null, "method": "Periodic cells of alternating semiconductor and contact, each with two interfaces and its own orientation of the contact, which takes the strain. The learned potential PET-MAD chose each cell's endings and arrangement. Our DFT code then relaxed all but the semiconductor's middle in r²SCAN (PAW, 480 eV). A barrier joins r²SCAN's Fermi level to the bulk's HSE06 band edges through the electrostatic potential in that middle, with spin–orbit coupling in the valence edge. It and the interface energy are means of the cell's two interfaces. The interface energy is against the bulk semiconductor and the strained contact, whose strain energy is the learned potential's, at the chemical potentials given, and against the pure element for any added atoms. A relaxation has settled once its forces are under 0.12 eV/Å and the next step promises under 0.03 eV, or once they are under 0.35 eV/Å and two steps have gained under 0.03 eV.", "check_against_measurements": {"summary": "This method failed its comparison with measurements on such contacts. Against 47 published barriers of cleanly laid contacts on III–V crystals, nearly all pure metals and two on an antimony-covered face, it was 0.30 eV off (root mean square), and 0.19 eV too low on average. The difference between two contacts on one crystal was 0.22 eV off, which is worse than the 0.17 eV of predicting none, though the difference between two semiconductors under one metal did beat that. These compounds, the ordered alloys and interface energies are unchecked. So these values are this method's, and aren't known to be a real contact's.", "properties": {}}, "notes": ["arsenic's chemical potential is against its layers as r²SCAN relaxed them, which lie much further apart than in grey arsenic", "every interface is clean and at 0 K; the search lets the outer 3 to 4 Å of each crystal mix, which for a reactive metal can take up most or all of the contact, as that may be only 11 Å thick", "the search is short and can miss the lowest arrangement, and the barriers have no image lowering or band bending", "the k-mesh is shifted to leave out the zone's centre, so states at a band's very edge aren't sampled; a negative barrier means that the Fermi level lies in the band, and its size is rough", "VASP supplied the band edges' small steps from the k-mesh to the true extrema, and the spin–orbit shift"], "caution": "Some of these results are doubtful; see the notes after them.", "electron_barrier_eV": 0.62, "hole_barrier_eV": 1.38, "hse06_band_gap_eV": 1.99, "interface_energy_J_per_m2": 0.51, "values_are": "means over the cells", "cells_without_a_result": 0, "barrier_standard_error_eV": 0.08, "barrier_standard_error_is": "from the 0.14 eV by which such a contact's cells usually scatter", "chemical_potentials_against_the_elements_eV": {"Al": -0.63, "As": -0.63, "Ti": -0.16, "Cu": -0.11}, "cells": [{"contact_face": "(001)", "contact_strains_percent": [4.9, -1.1], "area_angstrom2": 91.1, "formula": "Al51As56Cu54Ti51", "electron_barrier_eV": 0.53, "hole_barrier_eV": 1.46, "interface_energy_J_per_m2": 0.34, "rough_electron_barriers_at_the_semiconductors_upper_and_lower_faces_from_the_field_in_its_middle_eV": [0.65, 0.41], "k_mesh": [4, 2, 1], "largest_force_eV_per_angstrom": 0.082, "relaxation_settled": true, "thickest_mixed_layer_angstrom": 2.9, "contact_atoms": 105, "contact_atoms_over_3.6_angstrom_from_the_semiconductors": 68, "structure_from_the_learned_potential": {"lattice_angstrom": [[4.014, 5.676, 0.0], [-12.041, 5.676, 0.0], [-1.359, -2.717, 42.564]], "species": ["Cu", "Cu", "Cu", "Cu", "Cu", "Cu", "Cu", "Cu", "Cu", "Ti", "Ti", "Ti", "Ti", "Ti", "Ti", "Ti", "Ti", "Ti", "As", "As", "As", "Al", "Ti", "Ti", "Ti", "Ti", "Ti", "As", "Ti", "As", "Al", "Ti", "Al", "As", "As", "As", "As", "Al", "Al", "Al", "As", "Al", "Al", "As", "As", "As", "Al", "Al", "Al", "Al", "Al", "Al", "As", "As", "As", "As", "Al", "As", "Al", "As", "Al", "As", "Al", "As", "Al", "As", "Al", "As", "Al", "As", "Al", "As", "Al", "As", "Al", "As", "Al", "As", "Al", "As", "Al", "As", "Al", "As", "Al", "As", "Al", "As", "Al", "As", "Al", "As", "Al", "As", "Al", "As", "Al", "As", "Al", "As", "Al", "As", "Al", "As", "Al", "As", "Al", "As", "Al", "As", "Al", "As", "As", "As", "As", "As", "Al", "Al", "Al", "Al", "Al", "Al", "Al", "Al", "As", "As", "As", "As", "As", "As", "As", "Ti", "Ti", "Ti", "Ti", "Ti", "Ti", "Ti", "Ti", "Al", "Ti", "Ti", "Ti", "Ti", "Ti", "Ti", "Ti", "Ti", "Ti", "Cu", "Cu", "Cu", "Cu", "Cu", "Cu", "Cu", "Cu", "Cu", "Cu", "Cu", "Cu", "Cu", "Cu", "Cu", "Cu", "Cu", "Cu", "Ti", "Ti", "Ti", "Ti", "Ti", "Ti", "Ti", "Ti", "Ti", "Cu", "Cu", "Cu", "Cu", "Cu", "Cu", "Cu", "Cu", "Cu", "Cu", "Cu", "Cu", "Cu", "Cu", "Cu", "Cu", "Cu", "Cu", "Ti", "Ti", "Ti", "Ti", "Ti", "Ti", "Ti", "Ti", "Ti", "Cu", "Cu", "Cu", "Cu", "Cu", "Cu", "Cu", "Cu", "Cu"], "cartesian_positions_angstrom": [[-5.851, 7.971, -17.979], [-6.347, 4.66, -17.924], [-2.364, 6.703, -17.897], [-8.962, 8.551, -17.876], [3.562, 6.066, -17.832], [0.296, 2.973, -17.79], [-3.187, 4.124, -17.798], [-8.984, 4.839, -17.822], [0.38, 6.567, -17.773], [-7.127, 9.902, -16.608], [-1.104, 4.842, -16.534], [-7.615, 6.721, -16.585], [-3.815, 8.458, -16.471], [1.833, 4.59, -16.395], [-4.842, 2.781, -16.402], [-1.752, 2.005, -16.344], [-10.438, 7.044, -16.311], [-4.559, 5.85, -16.238], [-6.682, 4.732, -15.423], [-2.339, 6.692, -15.062], [-5.931, 8.067, -15.042], [3.731, 5.723, -14.719], [-9.192, 4.957, -14.704], [-3.004, 4.028, -14.626], [-8.509, 8.611, -14.64], [0.239, 6.287, -14.602], [0.16, 3.216, -14.572], [-1.829, 1.805, -13.729], [-5.652, 3.223, -13.769], [-10.227, 7.024, -13.678], [-4.537, 6.182, -13.436], [-1.912, 5.93, -12.54], [-5.987, 8.415, -12.309], [-7.988, 9.973, -12.268], [-8.068, 4.491, -12.291], [0.29, 4.67, -12.21], [-3.97, 4.138, -11.995], [-9.978, 8.635, -11.872], [-3.274, 7.971, -11.873], [-1.711, 3.16, -11.778], [-6.027, 7.123, -10.113], [-7.992, 11.313, -10.129], [-8.026, 5.686, -10.114], [-10.04, 7.098, -9.994], [-1.881, 1.511, -9.981], [-2.073, 6.987, -9.951], [0.11, 5.809, -10.014], [-4.097, 5.593, -9.988], [-6.026, 8.492, -8.045], [-10.021, 8.523, -7.993], [-2.044, 8.521, -7.99], [-1.961, 2.874, -7.963], [-8.046, 4.269, -8.09], [-8.016, 9.933, -8.081], [0.033, 4.303, -8.067], [-4.03, 4.193, -8.003], [-8.028, 5.676, -6.021], [-6.021, 7.095, -6.021], [-4.014, 5.676, -6.021], [-2.007, 7.095, -6.021], [-12.041, 5.676, -6.021], [-10.034, 7.095, -6.021], [0.0, 5.676, -6.021], [-2.007, 1.419, -6.021], [-6.021, 8.514, -4.014], [-8.028, 4.257, -4.014], [-6.021, 2.838, -4.014], [-4.014, 4.257, -4.014], [-10.034, 8.514, -4.014], [-8.028, 9.934, -4.014], [-2.007, 2.838, -4.014], [0.0, 4.257, -4.014], [-8.028, 5.676, -2.007], [-6.021, 7.095, -2.007], [-4.014, 5.676, -2.007], [-2.007, 7.095, -2.007], [0.0, 0.0, -2.007], [-10.034, 7.095, -2.007], [0.0, 5.676, -2.007], [-2.007, 1.419, -2.007], [-6.021, 8.514, 0.0], [-8.028, 4.257, 0.0], [-6.021, 2.838, 0.0], [-4.014, 4.257, 0.0], [-10.034, 8.514, 0.0], [-8.028, 9.934, 0.0], [-2.007, 2.838, 0.0], [0.0, 4.257, 0.0], [-8.028, 5.676, 2.007], [-6.021, 7.095, 2.007], [-4.014, 5.676, 2.007], [-2.007, 7.095, 2.007], [-12.041, 5.676, 2.007], [-10.034, 7.095, 2.007], [0.0, 5.676, 2.007], [-2.007, 1.419, 2.007], [-6.021, 8.514, 4.014], [-8.028, 4.257, 4.014], [-6.021, 2.838, 4.014], [-4.014, 4.257, 4.014], [2.007, 2.838, 4.014], [-8.028, 9.934, 4.014], [-2.007, 2.838, 4.014], [0.0, 4.257, 4.014], [-8.028, 5.676, 6.021], [-6.021, 7.095, 6.021], [-4.014, 5.676, 6.021], [-2.007, 7.095, 6.021], [-12.041, 5.676, 6.021], [-10.034, 7.095, 6.021], [0.0, 5.676, 6.021], [-2.007, 1.419, 6.021], [-0.068, 4.145, 7.96], [-7.957, 4.288, 7.984], [-3.99, 4.269, 8.026], [-8.053, 9.904, 8.04], [-5.989, 8.6, 7.988], [-1.957, 8.524, 8.033], [-10.07, 8.471, 8.074], [-2.053, 2.717, 8.111], [-7.932, 5.998, 9.702], [-4.01, 5.953, 9.818], [-0.128, 5.618, 9.864], [-8.021, 11.078, 10.196], [-1.961, 7.234, 10.148], [-10.08, 7.094, 10.148], [1.973, 6.863, 10.181], [-5.98, 7.507, 10.206], [-3.958, 4.198, 11.565], [-0.466, 3.828, 11.608], [-7.428, 4.752, 11.695], [1.482, 5.184, 12.41], [-8.435, 7.096, 12.437], [-2.086, 5.682, 12.427], [0.599, 1.634, 12.441], [-5.279, 9.029, 12.436], [-2.447, 2.426, 12.489], [-1.862, 8.62, 12.492], [-5.371, 6.113, 12.546], [-7.893, 10.002, 12.783], [-0.698, 3.851, 14.213], [-3.86, 4.238, 14.206], [-7.258, 4.943, 14.255], [-0.346, 6.929, 14.238], [-9.791, 8.827, 14.295], [-3.608, 7.448, 14.265], [-10.152, 5.711, 14.322], [2.891, 6.232, 14.354], [-6.617, 7.899, 14.36], [-5.837, 3.191, 15.592], [-2.198, 5.688, 15.604], [-2.397, 2.336, 15.608], [-5.182, 5.893, 15.634], [0.95, 5.195, 15.683], [-5.03, 9.441, 15.666], [-7.761, 9.776, 15.696], [0.467, 1.978, 15.706], [-8.552, 7.068, 15.729], [-0.442, 7.056, 16.86], [-0.865, 3.88, 16.885], [2.993, 5.97, 16.952], [-3.652, 7.589, 16.859], [-3.759, 4.075, 16.871], [-6.435, 7.782, 16.945], [-7.24, 5.141, 16.872], [-9.843, 8.999, 16.928], [-10.32, 5.738, 16.928], [-5.824, 3.182, 18.184], [-2.218, 5.712, 18.202], [-2.434, 2.273, 18.206], [-4.925, 9.462, 18.229], [-5.147, 5.989, 18.216], [-7.801, 9.794, 18.269], [-8.513, 6.984, 18.268], [0.898, 5.132, 18.27], [0.46, 1.95, 18.277], [-0.477, 7.079, 19.574], [-0.951, 3.887, 19.598], [2.99, 5.926, 19.619], [-3.636, 7.634, 19.557], [-3.719, 4.026, 19.551], [-6.394, 7.778, 19.59], [-7.189, 5.158, 19.551], [-9.857, 8.993, 19.625], [-10.336, 5.753, 19.602], [-5.836, 3.282, 20.767], [-2.299, 5.755, 20.788], [-2.373, 2.134, 20.81], [-4.997, 9.54, 20.787], [-5.044, 5.9, 20.789], [-7.725, 9.684, 20.85], [-8.528, 7.094, 20.81], [0.847, 5.205, 20.844], [0.369, 1.997, 20.845], [-0.49, 7.004, 22.17], [-0.9, 3.845, 22.187], [2.908, 6.007, 22.201], [-3.558, 7.608, 22.128], [-3.797, 4.105, 22.14], [-6.436, 7.883, 22.162], [-7.152, 5.089, 22.091], [-9.838, 8.909, 22.193], [-10.277, 5.729, 22.153], [-5.874, 3.299, 23.582], [-2.303, 5.743, 23.518], [-2.392, 2.134, 23.46], [-4.967, 9.552, 23.431], [-5.052, 5.889, 23.451], [-7.694, 9.69, 23.57], [-8.51, 7.096, 23.423], [0.814, 5.22, 23.573], [0.36, 2.007, 23.55]]}, "structure_relaxed_in_r2scan": {"lattice_angstrom": [[4.014, 5.676, 0.0], [-12.041, 5.676, 0.0], [-1.366, -2.714, 42.602]], "species": ["Cu", "Cu", "Cu", "Cu", "Cu", "Cu", "Cu", "Cu", "Cu", "Ti", "Ti", "Ti", "Ti", "Ti", "Ti", "Ti", "Ti", "Ti", "As", "As", "As", "Al", "Ti", "Ti", "Ti", "Ti", "Ti", "As", "Ti", "As", "Al", "Ti", "Al", "As", "As", "As", "As", "Al", "Al", "Al", "As", "Al", "Al", "As", "As", "As", "Al", "Al", "Al", "Al", "Al", "Al", "As", "As", "As", "As", "Al", "As", "Al", "As", "Al", "As", "Al", "As", "Al", "As", "Al", "As", "Al", "As", "Al", "As", "Al", "As", "Al", "As", "Al", "As", "Al", "As", "Al", "As", "Al", "As", "Al", "As", "Al", "As", "Al", "As", "Al", "As", "Al", "As", "Al", "As", "Al", "As", "Al", "As", "Al", "As", "Al", "As", "Al", "As", "Al", "As", "Al", "As", "Al", "As", "As", "As", "As", "As", "Al", "Al", "Al", "Al", "Al", "Al", "Al", "Al", "As", "As", "As", "As", "As", "As", "As", "Ti", "Ti", "Ti", "Ti", "Ti", "Ti", "Ti", "Ti", "Al", "Ti", "Ti", "Ti", "Ti", "Ti", "Ti", "Ti", "Ti", "Ti", "Cu", "Cu", "Cu", "Cu", "Cu", "Cu", "Cu", "Cu", "Cu", "Cu", "Cu", "Cu", "Cu", "Cu", "Cu", "Cu", "Cu", "Cu", "Ti", "Ti", "Ti", "Ti", "Ti", "Ti", "Ti", "Ti", "Ti", "Cu", "Cu", "Cu", "Cu", "Cu", "Cu", "Cu", "Cu", "Cu", "Cu", "Cu", "Cu", "Cu", "Cu", "Cu", "Cu", "Cu", "Cu", "Ti", "Ti", "Ti", "Ti", "Ti", "Ti", "Ti", "Ti", "Ti", "Cu", "Cu", "Cu", "Cu", "Cu", "Cu", "Cu", "Cu", "Cu"], "cartesian_positions_angstrom": [[-5.816, 7.958, -17.986], [-6.332, 4.652, -17.899], [-2.384, 6.713, -17.913], [-8.948, 8.543, -17.875], [3.584, 6.05, -17.837], [0.269, 3.001, -17.797], [-3.196, 4.085, -17.788], [-8.964, 4.875, -17.802], [0.396, 6.554, -17.788], [-7.068, 9.855, -16.609], [-1.145, 4.875, -16.542], [-7.566, 6.762, -16.569], [-3.829, 8.433, -16.437], [1.833, 4.604, -16.415], [-4.848, 2.718, -16.395], [-1.751, 1.999, -16.343], [-10.444, 7.065, -16.324], [-4.538, 5.848, -16.227], [-6.707, 4.75, -15.415], [-2.322, 6.653, -15.021], [-5.928, 8.035, -14.937], [3.735, 5.713, -14.751], [-9.233, 4.931, -14.696], [-2.981, 3.974, -14.604], [-8.529, 8.614, -14.679], [0.278, 6.24, -14.629], [0.165, 3.247, -14.604], [-1.787, 1.79, -13.748], [-5.664, 3.225, -13.805], [-10.26, 7.037, -13.708], [-4.53, 6.177, -13.412], [-1.904, 5.918, -12.494], [-5.968, 8.435, -12.269], [-7.974, 9.954, -12.245], [-8.094, 4.504, -12.266], [0.31, 4.68, -12.183], [-4.02, 4.124, -11.988], [-9.981, 8.617, -11.904], [-3.227, 8.006, -11.847], [-1.741, 3.178, -11.826], [-6.053, 7.115, -10.083], [-8.003, 11.311, -10.144], [-8.043, 5.682, -10.101], [-10.051, 7.103, -9.997], [-1.878, 1.529, -10.005], [-2.065, 6.969, -9.904], [0.124, 5.812, -10.012], [-4.105, 5.593, -10.004], [-6.04, 8.497, -8.049], [-10.023, 8.524, -8.008], [-2.056, 8.528, -7.992], [-1.965, 2.878, -7.985], [-8.058, 4.27, -8.065], [-8.024, 9.948, -8.07], [0.037, 4.309, -8.052], [-4.04, 4.206, -7.999], [-8.028, 5.676, -6.021], [-6.021, 7.095, -6.021], [-4.014, 5.676, -6.021], [-2.007, 7.095, -6.021], [-12.041, 5.676, -6.021], [-10.034, 7.095, -6.021], [0.0, 5.676, -6.021], [-2.007, 1.419, -6.021], [-6.021, 8.514, -4.014], [-8.028, 4.257, -4.014], [-6.021, 2.838, -4.014], [-4.014, 4.257, -4.014], [-10.034, 8.514, -4.014], [-8.028, 9.934, -4.014], [-2.007, 2.838, -4.014], [0.0, 4.257, -4.014], [-8.028, 5.676, -2.007], [-6.021, 7.095, -2.007], [-4.014, 5.676, -2.007], [-2.007, 7.095, -2.007], [0.0, 0.0, -2.007], [-10.034, 7.095, -2.007], [0.0, 5.676, -2.007], [-2.007, 1.419, -2.007], [-6.021, 8.514, 0.0], [-8.028, 4.257, 0.0], [-6.021, 2.838, 0.0], [-4.014, 4.257, 0.0], [-10.034, 8.514, 0.0], [-8.028, 9.934, 0.0], [-2.007, 2.838, 0.0], [0.0, 4.257, 0.0], [-8.028, 5.676, 2.007], [-6.021, 7.095, 2.007], [-4.014, 5.676, 2.007], [-2.007, 7.095, 2.007], [-12.041, 5.676, 2.007], [-10.034, 7.095, 2.007], [0.0, 5.676, 2.007], [-2.007, 1.419, 2.007], [-6.021, 8.514, 4.014], [-8.028, 4.257, 4.014], [-6.021, 2.838, 4.014], [-4.014, 4.257, 4.014], [2.007, 2.838, 4.014], [-8.028, 9.934, 4.014], [-2.007, 2.838, 4.014], [0.0, 4.257, 4.014], [-8.028, 5.676, 6.021], [-6.021, 7.095, 6.021], [-4.014, 5.676, 6.021], [-2.007, 7.095, 6.021], [-12.041, 5.676, 6.021], [-10.034, 7.095, 6.021], [0.0, 5.676, 6.021], [-2.007, 1.419, 6.021], [-0.06, 4.152, 7.955], [-7.956, 4.294, 7.975], [-3.982, 4.266, 8.015], [-8.039, 9.907, 8.02], [-5.98, 8.603, 7.994], [-1.957, 8.528, 8.031], [-10.055, 8.483, 8.082], [-2.044, 2.712, 8.124], [-7.936, 5.988, 9.722], [-4.017, 5.94, 9.823], [-0.139, 5.59, 9.901], [-8.006, 11.068, 10.19], [-1.961, 7.217, 10.105], [-10.078, 7.108, 10.128], [1.969, 6.85, 10.142], [-5.956, 7.496, 10.182], [-3.954, 4.224, 11.57], [-0.478, 3.814, 11.632], [-7.36, 4.764, 11.693], [1.479, 5.205, 12.384], [-8.483, 7.052, 12.472], [-2.08, 5.702, 12.467], [0.578, 1.596, 12.434], [-5.229, 9.067, 12.443], [-2.483, 2.394, 12.507], [-1.838, 8.561, 12.466], [-5.338, 6.174, 12.575], [-7.905, 9.988, 12.738], [-0.733, 3.827, 14.218], [-3.874, 4.247, 14.209], [-7.234, 4.962, 14.24], [-0.338, 6.907, 14.238], [-9.766, 8.813, 14.291], [-3.606, 7.478, 14.27], [-10.203, 5.678, 14.308], [2.886, 6.197, 14.347], [-6.659, 8.0, 14.338], [-5.821, 3.185, 15.58], [-2.214, 5.683, 15.602], [-2.424, 2.334, 15.608], [-5.196, 5.936, 15.612], [0.95, 5.131, 15.675], [-4.988, 9.452, 15.656], [-7.806, 9.807, 15.722], [0.454, 1.975, 15.689], [-8.527, 6.991, 15.697], [-0.449, 7.035, 16.861], [-0.896, 3.879, 16.881], [2.962, 5.987, 16.954], [-3.641, 7.598, 16.863], [-3.766, 4.081, 16.859], [-6.438, 7.812, 16.926], [-7.21, 5.123, 16.873], [-9.835, 8.944, 16.936], [-10.333, 5.752, 16.932], [-5.807, 3.181, 18.185], [-2.236, 5.705, 18.205], [-2.45, 2.264, 18.217], [-4.937, 9.471, 18.227], [-5.145, 6.0, 18.214], [-7.806, 9.802, 18.287], [-8.488, 6.981, 18.26], [0.902, 5.113, 18.264], [0.432, 1.943, 18.275], [-0.485, 7.061, 19.596], [-0.961, 3.884, 19.614], [2.967, 5.934, 19.642], [-3.637, 7.646, 19.575], [-3.735, 4.036, 19.573], [-6.399, 7.796, 19.612], [-7.178, 5.148, 19.565], [-9.856, 8.968, 19.638], [-10.335, 5.774, 19.619], [-5.84, 3.27, 20.782], [-2.308, 5.757, 20.802], [-2.391, 2.139, 20.822], [-4.992, 9.551, 20.799], [-5.051, 5.918, 20.799], [-7.728, 9.697, 20.863], [-8.512, 7.077, 20.825], [0.839, 5.186, 20.853], [0.364, 2.001, 20.854], [-0.489, 7.005, 22.197], [-0.928, 3.834, 22.206], [2.902, 6.0, 22.23], [-3.574, 7.604, 22.158], [-3.806, 4.105, 22.163], [-6.426, 7.888, 22.199], [-7.133, 5.091, 22.113], [-9.823, 8.916, 22.218], [-10.285, 5.731, 22.177], [-5.88, 3.282, 23.613], [-2.312, 5.741, 23.553], [-2.411, 2.14, 23.496], [-4.964, 9.572, 23.472], [-5.056, 5.91, 23.504], [-7.693, 9.699, 23.601], [-8.502, 7.095, 23.459], [0.801, 5.208, 23.592], [0.358, 2.014, 23.562]]}}, {"contact_face": "(001)", "contact_strains_percent": [4.9, -1.1], "area_angstrom2": 91.1, "formula": "Al60As62Cu54Ti54", "electron_barrier_eV": 0.73, "hole_barrier_eV": 1.26, "interface_energy_J_per_m2": 0.47, "k_mesh": [4, 4, 1], "largest_force_eV_per_angstrom": 0.113, "relaxation_settled": true, "thickest_mixed_layer_angstrom": 0.0, "contact_atoms": 108, "contact_atoms_over_3.6_angstrom_from_the_semiconductors": 78, "structure_from_the_learned_potential": {"lattice_angstrom": [[8.028, 5.676, 0.0], [-8.028, 5.676, 0.0], [4.437, -2.189, 47.214]], "species": ["Cu", "Cu", "Cu", "Cu", "Cu", "Cu", "Cu", "Cu", "Cu", "Ti", "Ti", "Ti", "Ti", "Ti", "Ti", "Ti", "Ti", "Ti", "Ti", "Ti", "Ti", "Ti", "Ti", "Ti", "Ti", "Ti", "Ti", "As", "As", "As", "Al", "Al", "Al", "As", "Al", "As", "Al", "Al", "As", "As", "Al", "Al", "As", "As", "As", "As", "Al", "Al", "As", "As", "Al", "Al", "Al", "Al", "Al", "Al", "As", "As", "As", "As", "Al", "As", "Al", "As", "Al", "As", "Al", "As", "Al", "As", "Al", "As", "Al", "As", "Al", "As", "Al", "As", "Al", "As", "Al", "As", "Al", "As", "Al", "As", "Al", "As", "Al", "As", "Al", "As", "Al", "As", "Al", "As", "Al", "As", "Al", "As", "Al", "As", "Al", "As", "Al", "As", "Al", "As", "Al", "As", "Al", "As", "Al", "As", "Al", "As", "As", "As", "As", "As", "Al", "Al", "Al", "Al", "Al", "Al", "As", "As", "Al", "Al", "As", "As", "As", "As", "Al", "Al", "As", "As", "Al", "Al", "As", "Al", "Al", "As", "Al", "Al", "As", "As", "As", "Ti", "Ti", "Ti", "Ti", "Ti", "Ti", "Ti", "Ti", "Ti", "Ti", "Ti", "Ti", "Ti", "Ti", "Ti", "Ti", "Ti", "Ti", "Cu", "Cu", "Cu", "Cu", "Cu", "Cu", "Cu", "Cu", "Cu", "Cu", "Cu", "Cu", "Cu", "Cu", "Cu", "Cu", "Cu", "Cu", "Ti", "Ti", "Ti", "Ti", "Ti", "Ti", "Ti", "Ti", "Ti", "Cu", "Cu", "Cu", "Cu", "Cu", "Cu", "Cu", "Cu", "Cu", "Cu", "Cu", "Cu", "Cu", "Cu", "Cu", "Cu", "Cu", "Cu", "Ti", "Ti", "Ti", "Ti", "Ti", "Ti", "Ti", "Ti", "Ti", "Cu", "Cu", "Cu", "Cu", "Cu", "Cu", "Cu", "Cu", "Cu"], "cartesian_positions_angstrom": [[3.667, 7.316, -19.133], [0.954, 9.22, -19.068], [-2.514, 4.216, -19.057], [6.32, 5.307, -19.054], [0.163, 2.289, -19.035], [1.884, 4.767, -19.029], [-0.838, 6.641, -19.01], [-5.282, 6.13, -19.005], [-3.491, 8.568, -18.972], [-2.131, 1.919, -17.891], [1.461, 7.023, -17.826], [-4.774, 3.873, -17.753], [-7.525, 5.688, -17.669], [4.088, 5.113, -17.638], [-3.018, 6.37, -17.56], [-0.313, 4.467, -17.536], [-1.259, 8.852, -17.545], [2.279, 2.628, -17.51], [3.748, 7.442, -16.046], [-2.528, 3.938, -16.018], [6.239, 5.553, -15.993], [1.209, 9.022, -15.994], [-0.117, 2.094, -15.972], [1.926, 5.071, -15.952], [-5.385, 6.064, -15.963], [-0.649, 6.701, -15.813], [-3.526, 8.58, -15.759], [-3.041, 6.162, -14.881], [-1.145, 9.047, -14.794], [2.051, 2.681, -14.665], [-0.224, 4.358, -14.454], [-4.737, 4.07, -14.284], [0.527, 11.052, -14.286], [-2.216, 1.842, -14.224], [4.044, 5.482, -14.178], [1.86, 7.147, -14.132], [-1.865, 8.772, -12.159], [2.024, 2.964, -12.098], [4.056, 4.358, -12.011], [-0.092, 4.177, -11.997], [-2.06, 2.73, -11.915], [1.915, 8.362, -11.89], [0.157, 10.102, -11.95], [-4.098, 4.05, -11.907], [-2.011, 7.145, -10.235], [-5.984, 7.161, -10.109], [-4.027, 5.706, -10.103], [-0.072, 5.655, -10.041], [6.036, 7.033, -9.935], [1.964, 6.979, -9.928], [4.029, 5.666, -9.935], [0.069, 11.403, -9.924], [-1.995, 8.473, -8.083], [2.004, 2.844, -8.034], [2.023, 8.519, -8.008], [-2.026, 2.854, -7.997], [-4.012, 4.298, -8.065], [-0.023, 4.251, -8.033], [0.011, 9.909, -8.005], [4.029, 4.213, -7.996], [-4.014, 5.676, -6.021], [2.007, 7.095, -6.021], [0.0, 0.0, -6.021], [-2.007, 7.095, -6.021], [0.0, 5.676, -6.021], [-2.007, 1.419, -6.021], [4.014, 5.676, -6.021], [2.007, 1.419, -6.021], [-2.007, 8.514, -4.014], [-4.014, 4.257, -4.014], [2.007, 2.838, -4.014], [0.0, 9.934, -4.014], [2.007, 8.514, -4.014], [0.0, 4.257, -4.014], [-2.007, 2.838, -4.014], [4.014, 4.257, -4.014], [0.0, 0.0, -2.007], [-2.007, 7.095, -2.007], [4.014, 5.676, -2.007], [2.007, 1.419, -2.007], [-4.014, 5.676, -2.007], [2.007, 7.095, -2.007], [0.0, 5.676, -2.007], [-2.007, 1.419, -2.007], [2.007, 2.838, 0.0], [0.0, 9.934, 0.0], [-2.007, 2.838, 0.0], [4.014, 4.257, 0.0], [-2.007, 8.514, 0.0], [-4.014, 4.257, 0.0], [2.007, 8.514, 0.0], [0.0, 4.257, 0.0], [4.014, 5.676, 2.007], [2.007, 1.419, 2.007], [0.0, 5.676, 2.007], [-2.007, 1.419, 2.007], [0.0, 0.0, 2.007], [-2.007, 7.095, 2.007], [-4.014, 5.676, 2.007], [2.007, 7.095, 2.007], [-2.007, 2.838, 4.014], [4.014, 4.257, 4.014], [2.007, 8.514, 4.014], [0.0, 4.257, 4.014], [2.007, 2.838, 4.014], [0.0, 9.934, 4.014], [-2.007, 8.514, 4.014], [-4.014, 4.257, 4.014], [0.0, 5.676, 6.021], [-2.007, 1.419, 6.021], [-4.014, 5.676, 6.021], [2.007, 7.095, 6.021], [4.014, 5.676, 6.021], [2.007, 1.419, 6.021], [0.0, 0.0, 6.021], [-2.007, 7.095, 6.021], [0.01, 9.89, 7.995], [-4.007, 4.233, 8.004], [3.986, 4.252, 8.034], [-0.003, 4.299, 8.066], [1.983, 2.854, 7.998], [-1.995, 2.843, 8.009], [-2.015, 8.521, 8.035], [2.014, 8.473, 8.084], [-3.954, 5.729, 9.921], [0.006, 11.343, 9.935], [5.969, 6.981, 9.931], [-6.015, 7.033, 9.934], [3.932, 5.656, 10.042], [-0.02, 5.711, 10.102], [-1.979, 7.161, 10.108], [1.996, 7.148, 10.236], [-0.092, 4.052, 11.904], [-3.871, 4.429, 11.948], [-2.111, 2.695, 11.888], [1.945, 2.734, 11.912], [3.912, 4.179, 12.0], [0.031, 10.031, 12.01], [-2.003, 8.638, 12.099], [2.137, 8.771, 12.168], [5.855, 7.155, 14.13], [0.011, 11.175, 14.165], [-3.501, 5.383, 14.281], [1.776, 1.841, 14.217], [-0.745, 4.076, 14.278], [3.774, 4.36, 14.461], [-1.984, 8.361, 14.67], [2.85, 9.054, 14.793], [0.956, 6.168, 14.874], [0.47, 8.585, 15.752], [3.348, 6.711, 15.803], [5.923, 5.082, 15.943], [-1.384, 6.071, 15.958], [-4.152, 7.771, 15.968], [-5.822, 5.562, 15.99], [-2.822, 3.349, 15.989], [1.465, 3.94, 16.011], [-0.284, 1.771, 16.047], [-1.753, 8.314, 17.502], [3.68, 4.474, 17.528], [2.738, 8.861, 17.541], [0.979, 6.379, 17.553], [0.053, 10.795, 17.633], [-3.53, 5.696, 17.664], [-0.779, 3.882, 17.745], [5.454, 7.032, 17.817], [1.864, 1.928, 17.888], [0.507, 8.578, 18.962], [-1.285, 6.14, 18.995], [3.158, 6.646, 19.003], [5.87, 4.775, 19.02], [-3.867, 7.974, 19.028], [-5.743, 5.314, 19.049], [1.476, 4.225, 19.051], [-3.074, 3.553, 19.06], [-0.368, 1.65, 19.127], [-3.508, 5.766, 20.285], [-1.677, 8.299, 20.262], [0.062, 10.786, 20.287], [-0.817, 3.887, 20.316], [0.935, 6.392, 20.263], [2.744, 8.831, 20.259], [1.896, 1.948, 20.384], [3.67, 4.477, 20.265], [5.397, 7.001, 20.352], [-3.062, 3.547, 21.638], [-1.272, 6.082, 21.614], [0.528, 8.587, 21.601], [-0.376, 1.657, 21.673], [1.411, 4.174, 21.639], [3.173, 6.662, 21.623], [-5.716, 5.403, 21.636], [-3.91, 7.964, 21.636], [5.872, 4.804, 21.634], [-3.479, 5.759, 22.976], [-1.685, 8.282, 22.974], [0.076, 10.786, 22.97], [-0.83, 3.884, 22.987], [0.953, 6.383, 22.978], [2.75, 8.864, 22.972], [1.881, 1.96, 22.997], [3.635, 4.474, 22.981], [5.399, 7.013, 22.99], [-3.056, 3.554, 24.228], [-1.252, 6.082, 24.225], [0.53, 8.579, 24.215], [-0.38, 1.673, 24.236], [1.394, 4.18, 24.235], [3.175, 6.661, 24.23], [-5.699, 5.414, 24.213], [-3.916, 7.96, 24.23], [5.852, 4.804, 24.218], [-3.468, 5.764, 25.575], [-1.697, 8.28, 25.572], [0.074, 10.803, 25.538], [-0.837, 3.877, 25.592], [0.962, 6.381, 25.604], [2.752, 8.871, 25.569], [1.867, 1.968, 25.577], [3.618, 4.464, 25.588], [5.403, 7.018, 25.574], [-3.069, 3.565, 26.918], [-1.238, 6.096, 26.942], [0.514, 8.584, 26.917], [-0.372, 1.684, 26.889], [1.376, 4.189, 26.94], [3.178, 6.632, 26.946], [-5.687, 5.415, 26.827], [-3.902, 7.959, 26.94], [5.844, 4.797, 26.854]]}, "structure_relaxed_in_r2scan": {"lattice_angstrom": [[8.028, 5.676, 0.0], [-8.028, 5.676, 0.0], [4.445, -2.184, 47.256]], "species": ["Cu", "Cu", "Cu", "Cu", "Cu", "Cu", "Cu", "Cu", "Cu", "Ti", "Ti", "Ti", "Ti", "Ti", "Ti", "Ti", "Ti", "Ti", "Ti", "Ti", "Ti", "Ti", "Ti", "Ti", "Ti", "Ti", "Ti", "As", "As", "As", "Al", "Al", "Al", "As", "Al", "As", "Al", "Al", "As", "As", "Al", "Al", "As", "As", "As", "As", "Al", "Al", "As", "As", "Al", "Al", "Al", "Al", "Al", "Al", "As", "As", "As", "As", "Al", "As", "Al", "As", "Al", "As", "Al", "As", "Al", "As", "Al", "As", "Al", "As", "Al", "As", "Al", "As", "Al", "As", "Al", "As", "Al", "As", "Al", "As", "Al", "As", "Al", "As", "Al", "As", "Al", "As", "Al", "As", "Al", "As", "Al", "As", "Al", "As", "Al", "As", "Al", "As", "Al", "As", "Al", "As", "Al", "As", "Al", "As", "Al", "As", "As", "As", "As", "As", "Al", "Al", "Al", "Al", "Al", "Al", "As", "As", "Al", "Al", "As", "As", "As", "As", "Al", "Al", "As", "As", "Al", "Al", "As", "Al", "Al", "As", "Al", "Al", "As", "As", "As", "Ti", "Ti", "Ti", "Ti", "Ti", "Ti", "Ti", "Ti", "Ti", "Ti", "Ti", "Ti", "Ti", "Ti", "Ti", "Ti", "Ti", "Ti", "Cu", "Cu", "Cu", "Cu", "Cu", "Cu", "Cu", "Cu", "Cu", "Cu", "Cu", "Cu", "Cu", "Cu", "Cu", "Cu", "Cu", "Cu", "Ti", "Ti", "Ti", "Ti", "Ti", "Ti", "Ti", "Ti", "Ti", "Cu", "Cu", "Cu", "Cu", "Cu", "Cu", "Cu", "Cu", "Cu", "Cu", "Cu", "Cu", "Cu", "Cu", "Cu", "Cu", "Cu", "Cu", "Ti", "Ti", "Ti", "Ti", "Ti", "Ti", "Ti", "Ti", "Ti", "Cu", "Cu", "Cu", "Cu", "Cu", "Cu", "Cu", "Cu", "Cu"], "cartesian_positions_angstrom": [[3.655, 7.321, -19.136], [0.946, 9.199, -19.061], [-2.539, 4.186, -19.057], [6.33, 5.302, -19.069], [0.138, 2.262, -19.054], [1.872, 4.766, -19.047], [-0.828, 6.64, -19.011], [-5.277, 6.102, -19.019], [-3.486, 8.547, -18.991], [-2.144, 1.892, -17.864], [1.471, 7.008, -17.785], [-4.796, 3.861, -17.738], [-7.525, 5.684, -17.679], [4.082, 5.104, -17.686], [-3.022, 6.354, -17.59], [-0.312, 4.453, -17.597], [-1.263, 8.853, -17.547], [2.276, 2.595, -17.572], [3.744, 7.421, -16.056], [-2.513, 3.922, -16.045], [6.218, 5.547, -16.004], [1.179, 9.076, -15.974], [-0.114, 2.095, -16.005], [1.94, 4.986, -15.972], [-5.381, 6.04, -15.973], [-0.618, 6.681, -15.839], [-3.568, 8.594, -15.82], [-3.02, 6.158, -14.881], [-1.192, 9.04, -14.741], [2.022, 2.646, -14.595], [-0.194, 4.334, -14.448], [-4.683, 4.063, -14.312], [0.464, 11.089, -14.266], [-2.212, 1.852, -14.236], [4.001, 5.515, -14.103], [1.841, 7.129, -14.15], [-1.849, 8.809, -12.186], [2.018, 2.968, -12.084], [4.057, 4.352, -11.972], [-0.104, 4.179, -11.987], [-2.069, 2.722, -11.919], [1.924, 8.356, -11.909], [0.181, 10.116, -11.936], [-4.099, 4.056, -11.926], [-2.01, 7.162, -10.242], [-5.982, 7.168, -10.092], [-4.026, 5.71, -10.121], [-0.08, 5.661, -10.046], [6.034, 7.034, -9.924], [1.957, 6.988, -9.927], [4.022, 5.675, -9.929], [0.071, 11.409, -9.92], [-1.998, 8.476, -8.093], [2.004, 2.852, -8.035], [2.023, 8.524, -8.013], [-2.026, 2.859, -7.999], [-4.011, 4.305, -8.068], [-0.024, 4.259, -8.027], [0.009, 9.911, -7.996], [4.028, 4.218, -7.984], [-4.014, 5.676, -6.021], [2.007, 7.095, -6.021], [0.0, 0.0, -6.021], [-2.007, 7.095, -6.021], [0.0, 5.676, -6.021], [-2.007, 1.419, -6.021], [4.014, 5.676, -6.021], [2.007, 1.419, -6.021], [-2.007, 8.514, -4.014], [-4.014, 4.257, -4.014], [2.007, 2.838, -4.014], [0.0, 9.934, -4.014], [2.007, 8.514, -4.014], [0.0, 4.257, -4.014], [-2.007, 2.838, -4.014], [4.014, 4.257, -4.014], [0.0, 0.0, -2.007], [-2.007, 7.095, -2.007], [4.014, 5.676, -2.007], [2.007, 1.419, -2.007], [-4.014, 5.676, -2.007], [2.007, 7.095, -2.007], [0.0, 5.676, -2.007], [-2.007, 1.419, -2.007], [2.007, 2.838, 0.0], [0.0, 9.934, 0.0], [-2.007, 2.838, 0.0], [4.014, 4.257, 0.0], [-2.007, 8.514, 0.0], [-4.014, 4.257, 0.0], [2.007, 8.514, 0.0], [0.0, 4.257, 0.0], [4.014, 5.676, 2.007], [2.007, 1.419, 2.007], [0.0, 5.676, 2.007], [-2.007, 1.419, 2.007], [0.0, 0.0, 2.007], [-2.007, 7.095, 2.007], [-4.014, 5.676, 2.007], [2.007, 7.095, 2.007], [-2.007, 2.838, 4.014], [4.014, 4.257, 4.014], [2.007, 8.514, 4.014], [0.0, 4.257, 4.014], [2.007, 2.838, 4.014], [0.0, 9.934, 4.014], [-2.007, 8.514, 4.014], [-4.014, 4.257, 4.014], [0.0, 5.676, 6.021], [-2.007, 1.419, 6.021], [-4.014, 5.676, 6.021], [2.007, 7.095, 6.021], [4.014, 5.676, 6.021], [2.007, 1.419, 6.021], [0.0, 0.0, 6.021], [-2.007, 7.095, 6.021], [0.01, 9.895, 7.982], [-4.008, 4.235, 7.994], [3.986, 4.26, 8.026], [-0.001, 4.307, 8.066], [1.984, 2.862, 7.996], [-1.994, 2.851, 8.01], [-2.014, 8.531, 8.032], [2.012, 8.478, 8.091], [-3.95, 5.738, 9.913], [0.001, 11.354, 9.924], [5.964, 6.991, 9.922], [-6.015, 7.037, 9.919], [3.928, 5.666, 10.041], [-0.018, 5.716, 10.114], [-1.975, 7.172, 10.088], [1.997, 7.166, 10.239], [-0.094, 4.062, 11.916], [-3.843, 4.445, 11.927], [-2.1, 2.687, 11.9], [1.936, 2.73, 11.909], [3.9, 4.186, 11.982], [0.034, 10.032, 11.965], [-2.006, 8.651, 12.078], [2.156, 8.814, 12.179], [5.843, 7.141, 14.139], [-0.024, 11.204, 14.09], [-3.562, 5.424, 14.252], [1.787, 1.862, 14.224], [-0.683, 4.078, 14.299], [3.805, 4.346, 14.443], [-2.005, 8.336, 14.59], [2.811, 9.054, 14.731], [0.98, 6.172, 14.865], [0.433, 8.609, 15.806], [3.381, 6.695, 15.824], [5.942, 5.003, 15.958], [-1.38, 6.054, 15.959], [-4.143, 7.78, 15.991], [-5.837, 5.559, 15.993], [-2.846, 3.414, 15.961], [1.485, 3.935, 16.03], [-0.281, 1.76, 16.043], [-1.752, 8.287, 17.554], [3.685, 4.466, 17.578], [2.738, 8.866, 17.533], [0.98, 6.37, 17.574], [0.052, 10.796, 17.674], [-3.524, 5.698, 17.666], [-0.796, 3.877, 17.723], [5.472, 7.023, 17.769], [1.857, 1.908, 17.851], [0.516, 8.565, 18.973], [-1.273, 6.121, 19.003], [3.176, 6.653, 18.995], [5.864, 4.78, 19.03], [-3.887, 7.953, 19.038], [-5.727, 5.317, 19.054], [1.455, 4.203, 19.042], [-3.081, 3.537, 19.043], [-0.372, 1.665, 19.12], [-3.491, 5.748, 20.298], [-1.682, 8.299, 20.269], [0.066, 10.786, 20.304], [-0.834, 3.891, 20.318], [0.948, 6.378, 20.265], [2.747, 8.83, 20.261], [1.896, 1.937, 20.372], [3.658, 4.459, 20.282], [5.4, 6.999, 20.336], [-3.061, 3.538, 21.634], [-1.264, 6.085, 21.625], [0.533, 8.583, 21.608], [-0.371, 1.663, 21.674], [1.406, 4.16, 21.64], [3.177, 6.651, 21.622], [-5.713, 5.392, 21.642], [-3.911, 7.952, 21.645], [5.87, 4.805, 21.64], [-3.478, 5.745, 23.0], [-1.685, 8.289, 22.999], [0.073, 10.798, 22.995], [-0.84, 3.886, 23.008], [0.96, 6.376, 23.005], [2.761, 8.848, 22.993], [1.881, 1.939, 23.02], [3.631, 4.458, 23.007], [5.405, 7.016, 23.007], [-3.054, 3.544, 24.236], [-1.253, 6.087, 24.237], [0.536, 8.586, 24.224], [-0.382, 1.677, 24.243], [1.392, 4.16, 24.24], [3.191, 6.647, 24.236], [-5.698, 5.392, 24.225], [-3.916, 7.945, 24.241], [5.851, 4.81, 24.231], [-3.468, 5.753, 25.597], [-1.693, 8.282, 25.598], [0.077, 10.807, 25.565], [-0.831, 3.878, 25.614], [0.97, 6.373, 25.626], [2.758, 8.858, 25.592], [1.866, 1.952, 25.607], [3.618, 4.454, 25.618], [5.408, 7.012, 25.604], [-3.053, 3.549, 26.942], [-1.241, 6.096, 26.97], [0.521, 8.581, 26.935], [-0.384, 1.686, 26.921], [1.387, 4.171, 26.974], [3.187, 6.631, 26.978], [-5.687, 5.402, 26.87], [-3.91, 7.943, 26.958], [5.842, 4.796, 26.904]]}}, {"contact_face": "(001)", "contact_strains_percent": [1.6, -4.2], "area_angstrom2": 113.9, "formula": "Al66As68Cu72Ti71", "electron_barrier_eV": 0.58, "hole_barrier_eV": 1.41, "interface_energy_J_per_m2": 0.73, "rough_electron_barriers_at_the_semiconductors_upper_and_lower_faces_from_the_field_in_its_middle_eV": [0.66, 0.51], "k_mesh": [4, 2, 1], "largest_force_eV_per_angstrom": 0.05, "relaxation_settled": true, "thickest_mixed_layer_angstrom": 2.0, "contact_atoms": 143, "contact_atoms_over_3.6_angstrom_from_the_semiconductors": 101, "structure_from_the_learned_potential": {"lattice_angstrom": [[-8.028, 5.676, 0.0], [-4.014, -11.353, 0.0], [3.804, 4.026, 43.516]], "species": ["Cu", "Cu", "Cu", "Cu", "Cu", "Cu", "Cu", "Cu", "Cu", "Cu", "Cu", "Cu", "Ti", "Ti", "Ti", "Ti", "Ti", "Ti", "Ti", "Ti", "Ti", "Ti", "Ti", "Ti", "As", "Al", "Ti", "Ti", "Ti", "Ti", "Ti", "Ti", "Ti", "Ti", "Ti", "Ti", "As", "As", "Al", "As", "Ti", "Al", "Al", "As", "As", "As", "Al", "As", "Al", "Al", "Al", "As", "Al", "Al", "As", "Al", "Al", "As", "As", "Al", "As", "As", "Al", "As", "Al", "As", "Al", "As", "Al", "As", "Al", "As", "Al", "As", "Al", "As", "Al", "As", "Al", "As", "Al", "As", "Al", "As", "Al", "As", "Al", "As", "Al", "As", "Al", "As", "Al", "As", "Al", "As", "Al", "As", "Al", "As", "Al", "As", "Al", "As", "Al", "As", "Al", "As", "Al", "As", "Al", "As", "Al", "As", "Al", "As", "Al", "As", "Al", "As", "Al", "As", "Al", "As", "Al", "As", "Al", "As", "Al", "As", "Al", "As", "As", "As", "As", "As", "As", "Al", "Al", "Al", "Al", "Al", "Al", "As", "Al", "Al", "As", "Al", "As", "Al", "As", "As", "As", "Al", "Al", "As", "Al", "As", "As", "As", "Al", "Al", "Al", "Al", "Al", "As", "As", "As", "As", "Ti", "Ti", "Ti", "Ti", "Ti", "Ti", "Ti", "Ti", "Ti", "Ti", "Ti", "Ti", "Ti", "Ti", "Ti", "Ti", "Ti", "Ti", "Ti", "Ti", "Ti", "Ti", "Ti", "Ti", "Cu", "Cu", "Cu", "Cu", "Cu", "Cu", "Cu", "Cu", "Cu", "Cu", "Cu", "Cu", "Cu", "Cu", "Cu", "Cu", "Cu", "Cu", "Cu", "Cu", "Cu", "Cu", "Cu", "Cu", "Ti", "Ti", "Ti", "Ti", "Ti", "Ti", "Ti", "Ti", "Ti", "Ti", "Ti", "Ti", "Cu", "Cu", "Cu", "Cu", "Cu", "Cu", "Cu", "Cu", "Cu", "Cu", "Cu", "Cu", "Cu", "Cu", "Cu", "Cu", "Cu", "Cu", "Cu", "Cu", "Cu", "Cu", "Cu", "Cu", "Ti", "Ti", "Ti", "Ti", "Ti", "Ti", "Ti", "Ti", "Ti", "Ti", "Ti", "Ti", "Cu", "Cu", "Cu", "Cu", "Cu", "Cu", "Cu", "Cu", "Cu", "Cu", "Cu", "Cu"], "cartesian_positions_angstrom": [[-5.059, -9.434, -16.137], [-9.003, -1.941, -16.112], [-7.038, -5.866, -16.083], [-4.366, -6.758, -16.106], [-4.284, 2.739, -15.999], [-5.673, -2.643, -16.007], [-1.72, -0.735, -15.95], [-9.722, -4.571, -16.009], [-3.066, -3.748, -15.987], [-5.022, 0.074, -15.928], [-8.29, 0.888, -15.878], [-7.143, 3.866, -15.881], [-7.686, -3.95, -14.68], [-3.137, -8.467, -14.645], [-3.879, -11.024, -14.581], [-5.005, -4.757, -14.617], [-3.03, 1.015, -14.564], [-6.916, -0.922, -14.545], [-10.23, -0.093, -14.572], [-6.122, -7.72, -14.497], [-6.197, 1.956, -14.414], [-1.174, -2.737, -14.398], [-8.974, -6.629, -14.431], [-3.883, -1.813, -14.38], [-8.969, -2.154, -13.595], [-4.248, -6.64, -12.938], [-7.289, 4.289, -12.894], [-8.309, 0.873, -12.868], [-5.113, 0.063, -12.751], [-9.769, -4.538, -12.755], [-5.953, -2.983, -12.687], [-6.841, -5.721, -12.681], [-3.098, -4.145, -12.625], [-1.968, -0.387, -12.599], [-3.545, 2.486, -12.397], [-4.566, -9.271, -12.41], [-8.994, -6.83, -11.743], [-3.849, -1.889, -11.706], [-6.314, 2.268, -11.659], [-7.255, -1.123, -11.667], [-10.053, -1.344, -11.552], [-9.034, 3.076, -11.474], [-7.983, 5.586, -10.455], [-2.028, 1.526, -10.28], [-6.069, -4.3, -10.315], [-10.268, -3.735, -10.25], [-4.333, -6.085, -10.308], [-1.908, -4.532, -10.137], [-3.816, -0.111, -9.935], [-8.284, -5.307, -9.923], [-7.758, 0.084, -9.659], [-5.721, 1.348, -9.531], [-5.993, -2.969, -8.115], [-6.052, -8.523, -8.066], [-8.022, 4.362, -8.17], [-1.915, -2.912, -8.069], [-10.13, -2.789, -7.985], [-8.011, -6.961, -8.073], [-4.088, -7.058, -8.043], [-5.984, 3.038, -7.846], [-3.949, -1.565, -8.003], [-8.008, -1.55, -7.924], [-4.014, 0.0, -6.021], [-6.021, -4.257, -6.021], [-8.028, -5.676, -6.021], [-6.021, 1.419, -6.021], [0.0, 0.0, -6.021], [-2.007, -4.257, -6.021], [-4.014, -5.676, -6.021], [-6.021, -9.934, -6.021], [-8.028, 0.0, -6.021], [-10.034, -4.257, -6.021], [-6.021, -8.514, -4.014], [-4.014, -1.419, -4.014], [-6.021, -2.838, -4.014], [-8.028, -7.095, -4.014], [-10.034, -2.838, -4.014], [-8.028, 4.257, -4.014], [-2.007, -2.838, -4.014], [-4.014, -7.095, -4.014], [-6.021, 2.838, -4.014], [-8.028, -1.419, -4.014], [-4.014, -5.676, -2.007], [-2.007, 1.419, -2.007], [-4.014, 0.0, -2.007], [-6.021, -4.257, -2.007], [-8.028, 0.0, -2.007], [-10.034, -4.257, -2.007], [0.0, 0.0, -2.007], [-2.007, -4.257, -2.007], [-8.028, -5.676, -2.007], [-6.021, 1.419, -2.007], [-2.007, -2.838, 0.0], [-4.014, -7.095, 0.0], [-6.021, -8.514, 0.0], [-4.014, -1.419, 0.0], [-6.021, 2.838, 0.0], [-8.028, -1.419, 0.0], [-10.034, -2.838, 0.0], [-8.028, 4.257, 0.0], [-6.021, -2.838, 0.0], [-8.028, -7.095, 0.0], [0.0, 0.0, 2.007], [-2.007, -4.257, 2.007], [-4.014, -5.676, 2.007], [-2.007, 1.419, 2.007], [-8.028, -5.676, 2.007], [-6.021, 1.419, 2.007], [-8.028, 0.0, 2.007], [-10.034, -4.257, 2.007], [-4.014, 0.0, 2.007], [-6.021, -4.257, 2.007], [-10.034, -2.838, 4.014], [-8.028, 4.257, 4.014], [-2.007, -2.838, 4.014], [-4.014, -7.095, 4.014], [-6.021, -2.838, 4.014], [-8.028, -7.095, 4.014], [-6.021, 2.838, 4.014], [-8.028, -1.419, 4.014], [-6.021, -8.514, 4.014], [-4.014, -1.419, 4.014], [-8.028, 0.0, 6.021], [-10.034, -4.257, 6.021], [0.0, 0.0, 6.021], [-2.007, -4.257, 6.021], [-4.014, 0.0, 6.021], [-6.021, -4.257, 6.021], [-8.028, -5.676, 6.021], [-6.021, 1.419, 6.021], [-4.014, -5.676, 6.021], [-2.007, 1.419, 6.021], [-8.031, -7.113, 7.974], [-8.059, -1.415, 8.036], [-8.027, 4.233, 8.043], [-4.006, -1.408, 8.056], [-3.994, -7.108, 8.092], [-6.01, -2.802, 7.976], [-6.021, 2.84, 7.974], [-6.01, -8.528, 8.017], [-10.045, -2.865, 8.057], [-2.029, -2.859, 8.074], [-8.021, -5.55, 9.834], [-5.921, -4.353, 9.876], [-8.141, 0.092, 9.98], [-7.977, 5.663, 10.029], [-6.06, 1.362, 9.938], [-4.06, -0.034, 10.088], [-1.99, 1.321, 10.0], [-3.936, -5.752, 10.162], [-10.033, -4.19, 10.177], [-2.074, -4.145, 10.223], [-7.891, -7.172, 11.588], [-6.123, -2.885, 11.73], [-5.956, 2.968, 11.722], [-8.039, -1.458, 11.828], [-5.896, -8.522, 11.889], [-8.056, 4.188, 12.077], [-4.205, -1.376, 12.253], [-4.079, -6.984, 12.392], [-10.121, -2.898, 12.445], [-2.144, -2.916, 12.493], [-11.157, -5.317, 13.446], [-6.342, -0.492, 13.518], [-8.421, -6.177, 13.691], [-1.972, 1.149, 13.754], [-7.187, -3.841, 13.806], [-9.38, 0.534, 13.845], [-5.379, 1.971, 13.866], [-8.402, -1.667, 14.674], [-5.058, -2.704, 14.812], [-4.007, 0.037, 14.786], [-4.07, -8.872, 14.79], [-1.207, -1.033, 14.818], [-6.042, -5.669, 15.028], [-3.285, -6.271, 14.967], [-7.219, -8.3, 14.936], [-9.451, -4.225, 14.999], [-6.453, 3.973, 15.048], [-7.451, 1.353, 15.16], [-2.413, -3.46, 15.24], [-6.194, -0.742, 16.439], [-7.228, -3.547, 16.548], [-2.066, 1.204, 16.515], [-8.367, -6.406, 16.567], [-5.198, 2.051, 16.611], [-11.378, -5.36, 16.595], [-9.295, 0.258, 16.705], [-5.183, -7.404, 16.806], [-4.385, -4.527, 16.826], [-3.327, -1.612, 16.826], [-10.11, -2.429, 16.784], [-8.417, 3.103, 16.9], [-7.288, -8.271, 18.073], [-9.342, -4.509, 18.072], [-7.222, 1.156, 18.097], [-6.365, 3.959, 18.062], [-7.92, -1.507, 18.137], [-3.909, 0.447, 18.149], [-6.493, -5.567, 18.107], [-5.4, -2.596, 18.166], [-2.47, -3.643, 18.222], [-1.344, -0.637, 18.215], [-3.9, -9.089, 18.208], [-3.222, -6.341, 18.239], [-5.245, -7.307, 19.421], [-9.889, -2.423, 19.423], [-7.361, -3.602, 19.356], [-1.902, 1.443, 19.361], [-11.318, -5.492, 19.372], [-8.507, -6.477, 19.364], [-3.34, -1.653, 19.452], [-8.494, 2.986, 19.463], [-5.252, 2.165, 19.354], [-4.556, -4.606, 19.454], [-9.207, 0.258, 19.403], [-5.868, -0.502, 19.335], [-7.252, -8.231, 20.791], [-3.96, -9.064, 20.807], [-9.314, -4.503, 20.794], [-3.968, 0.439, 20.785], [-1.279, -0.665, 20.822], [-6.461, 3.929, 20.793], [-5.311, -2.59, 20.811], [-2.472, -3.658, 20.819], [-7.2, 1.203, 20.794], [-6.508, -5.548, 20.806], [-3.208, -6.365, 20.832], [-7.944, -1.505, 20.781], [-5.236, -7.3, 22.235], [-9.84, -2.396, 22.232], [-7.336, -3.571, 22.215], [-1.847, 1.434, 22.228], [-11.325, -5.439, 22.229], [-8.597, -6.519, 22.241], [-3.31, -1.646, 22.2], [-8.574, 2.944, 22.208], [-5.218, 2.175, 22.23], [-4.6, -4.655, 22.216], [-9.206, 0.255, 22.196], [-5.828, -0.489, 22.23], [-7.244, -8.212, 23.454], [-3.835, -8.995, 23.452], [-9.325, -4.497, 23.477], [-3.822, 0.461, 23.445], [-1.296, -0.676, 23.456], [-6.573, 3.893, 23.471], [-5.33, -2.616, 23.448], [-2.586, -3.722, 23.415], [-7.208, 1.22, 23.43], [-6.609, -5.588, 23.466], [-3.221, -6.369, 23.439], [-7.825, -1.46, 23.434], [-5.241, -7.283, 24.896], [-9.978, -2.438, 24.9], [-7.299, -3.545, 24.894], [-1.939, 1.403, 24.872], [-11.298, -5.403, 24.899], [-8.503, -6.467, 24.94], [-3.276, -1.679, 24.823], [-8.509, 2.975, 24.825], [-5.201, 2.161, 24.858], [-4.519, -4.615, 24.858], [-9.224, 0.241, 24.785], [-5.944, -0.546, 24.873], [-7.23, -8.212, 26.321], [-3.882, -8.982, 26.338], [-9.298, -4.463, 26.344], [-3.825, 0.367, 26.233], [-1.304, -0.681, 26.228], [-6.541, 3.897, 26.284], [-5.34, -2.618, 26.296], [-2.542, -3.756, 26.163], [-7.238, 1.206, 26.217], [-6.558, -5.512, 26.362], [-3.24, -6.36, 26.254], [-7.892, -1.456, 26.25]]}, "structure_relaxed_in_r2scan": {"lattice_angstrom": [[-8.028, 5.676, 0.0], [-4.014, -11.353, 0.0], [3.791, 4.039, 43.541]], "species": ["Cu", "Cu", "Cu", "Cu", "Cu", "Cu", "Cu", "Cu", "Cu", "Cu", "Cu", "Cu", "Ti", "Ti", "Ti", "Ti", "Ti", "Ti", "Ti", "Ti", "Ti", "Ti", "Ti", "Ti", "As", "Al", "Ti", "Ti", "Ti", "Ti", "Ti", "Ti", "Ti", "Ti", "Ti", "Ti", "As", "As", "Al", "As", "Ti", "Al", "Al", "As", "As", "As", "Al", "As", "Al", "Al", "Al", "As", "Al", "Al", "As", "Al", "Al", "As", "As", "Al", "As", "As", "Al", "As", "Al", "As", "Al", "As", "Al", "As", "Al", "As", "Al", "As", "Al", "As", "Al", "As", "Al", "As", "Al", "As", "Al", "As", "Al", "As", "Al", "As", "Al", "As", "Al", "As", "Al", "As", "Al", "As", "Al", "As", "Al", "As", "Al", "As", "Al", "As", "Al", "As", "Al", "As", "Al", "As", "Al", "As", "Al", "As", "Al", "As", "Al", "As", "Al", "As", "Al", "As", "Al", "As", "Al", "As", "Al", "As", "Al", "As", "Al", "As", "As", "As", "As", "As", "As", "Al", "Al", "Al", "Al", "Al", "Al", "As", "Al", "Al", "As", "Al", "As", "Al", "As", "As", "As", "Al", "Al", "As", "Al", "As", "As", "As", "Al", "Al", "Al", "Al", "Al", "As", "As", "As", "As", "Ti", "Ti", "Ti", "Ti", "Ti", "Ti", "Ti", "Ti", "Ti", "Ti", "Ti", "Ti", "Ti", "Ti", "Ti", "Ti", "Ti", "Ti", "Ti", "Ti", "Ti", "Ti", "Ti", "Ti", "Cu", "Cu", "Cu", "Cu", "Cu", "Cu", "Cu", "Cu", "Cu", "Cu", "Cu", "Cu", "Cu", "Cu", "Cu", "Cu", "Cu", "Cu", "Cu", "Cu", "Cu", "Cu", "Cu", "Cu", "Ti", "Ti", "Ti", "Ti", "Ti", "Ti", "Ti", "Ti", "Ti", "Ti", "Ti", "Ti", "Cu", "Cu", "Cu", "Cu", "Cu", "Cu", "Cu", "Cu", "Cu", "Cu", "Cu", "Cu", "Cu", "Cu", "Cu", "Cu", "Cu", "Cu", "Cu", "Cu", "Cu", "Cu", "Cu", "Cu", "Ti", "Ti", "Ti", "Ti", "Ti", "Ti", "Ti", "Ti", "Ti", "Ti", "Ti", "Ti", "Cu", "Cu", "Cu", "Cu", "Cu", "Cu", "Cu", "Cu", "Cu", "Cu", "Cu", "Cu"], "cartesian_positions_angstrom": [[-4.992, -9.419, -16.12], [-8.976, -1.922, -16.104], [-7.034, -5.842, -16.062], [-4.228, -6.719, -16.099], [-4.18, 2.776, -15.985], [-5.757, -2.702, -16.035], [-1.811, -0.827, -15.955], [-9.808, -4.632, -16.004], [-3.044, -3.775, -15.985], [-4.983, 0.048, -15.948], [-8.207, 0.907, -15.899], [-7.123, 3.831, -15.883], [-7.772, -3.926, -14.691], [-3.068, -8.46, -14.596], [-3.924, -11.091, -14.594], [-5.013, -4.76, -14.619], [-2.99, 0.994, -14.572], [-6.914, -0.931, -14.592], [-10.191, -0.084, -14.558], [-6.048, -7.686, -14.529], [-6.119, 1.936, -14.43], [-1.127, -2.78, -14.4], [-8.978, -6.629, -14.433], [-3.928, -1.87, -14.402], [-8.905, -2.105, -13.497], [-4.242, -6.629, -12.934], [-7.265, 4.27, -12.875], [-8.262, 0.829, -12.901], [-5.077, 0.038, -12.842], [-9.772, -4.548, -12.735], [-6.031, -3.016, -12.722], [-6.841, -5.694, -12.722], [-3.082, -4.118, -12.649], [-1.964, -0.504, -12.676], [-3.618, 2.534, -12.581], [-4.63, -9.29, -12.505], [-8.982, -6.838, -11.728], [-3.881, -1.9, -11.695], [-6.302, 2.232, -11.638], [-7.212, -1.08, -11.62], [-10.113, -1.353, -11.535], [-8.988, 3.007, -11.469], [-8.042, 5.61, -10.439], [-2.061, 1.544, -10.303], [-6.11, -4.28, -10.282], [-10.265, -3.768, -10.223], [-4.309, -5.977, -10.295], [-1.938, -4.515, -10.083], [-3.814, -0.123, -9.946], [-8.293, -5.32, -9.924], [-7.804, 0.085, -9.625], [-5.74, 1.31, -9.507], [-5.998, -2.961, -8.114], [-6.049, -8.531, -8.1], [-8.031, 4.367, -8.165], [-1.926, -2.906, -8.068], [-10.135, -2.782, -7.994], [-8.006, -6.964, -8.065], [-4.09, -7.048, -8.047], [-5.984, 3.034, -7.869], [-3.956, -1.554, -7.989], [-8.018, -1.558, -7.89], [-4.014, 0.0, -6.021], [-6.021, -4.257, -6.021], [-8.028, -5.676, -6.021], [-6.021, 1.419, -6.021], [0.0, 0.0, -6.021], [-2.007, -4.257, -6.021], [-4.014, -5.676, -6.021], [-6.021, -9.934, -6.021], [-8.028, 0.0, -6.021], [-10.034, -4.257, -6.021], [-6.021, -8.514, -4.014], [-4.014, -1.419, -4.014], [-6.021, -2.838, -4.014], [-8.028, -7.095, -4.014], [-10.034, -2.838, -4.014], [-8.028, 4.257, -4.014], [-2.007, -2.838, -4.014], [-4.014, -7.095, -4.014], [-6.021, 2.838, -4.014], [-8.028, -1.419, -4.014], [-4.014, -5.676, -2.007], [-2.007, 1.419, -2.007], [-4.014, 0.0, -2.007], [-6.021, -4.257, -2.007], [-8.028, 0.0, -2.007], [-10.034, -4.257, -2.007], [0.0, 0.0, -2.007], [-2.007, -4.257, -2.007], [-8.028, -5.676, -2.007], [-6.021, 1.419, -2.007], [-2.007, -2.838, 0.0], [-4.014, -7.095, 0.0], [-6.021, -8.514, 0.0], [-4.014, -1.419, 0.0], [-6.021, 2.838, 0.0], [-8.028, -1.419, 0.0], [-10.034, -2.838, 0.0], [-8.028, 4.257, 0.0], [-6.021, -2.838, 0.0], [-8.028, -7.095, 0.0], [0.0, 0.0, 2.007], [-2.007, -4.257, 2.007], [-4.014, -5.676, 2.007], [-2.007, 1.419, 2.007], [-8.028, -5.676, 2.007], [-6.021, 1.419, 2.007], [-8.028, 0.0, 2.007], [-10.034, -4.257, 2.007], [-4.014, 0.0, 2.007], [-6.021, -4.257, 2.007], [-10.034, -2.838, 4.014], [-8.028, 4.257, 4.014], [-2.007, -2.838, 4.014], [-4.014, -7.095, 4.014], [-6.021, -2.838, 4.014], [-8.028, -7.095, 4.014], [-6.021, 2.838, 4.014], [-8.028, -1.419, 4.014], [-6.021, -8.514, 4.014], [-4.014, -1.419, 4.014], [-8.028, 0.0, 6.021], [-10.034, -4.257, 6.021], [0.0, 0.0, 6.021], [-2.007, -4.257, 6.021], [-4.014, 0.0, 6.021], [-6.021, -4.257, 6.021], [-8.028, -5.676, 6.021], [-6.021, 1.419, 6.021], [-4.014, -5.676, 6.021], [-2.007, 1.419, 6.021], [-8.034, -7.11, 7.963], [-8.063, -1.4, 8.034], [-8.036, 4.24, 8.022], [-4.015, -1.404, 8.039], [-3.997, -7.097, 8.075], [-6.019, -2.794, 7.987], [-6.029, 2.852, 7.979], [-6.012, -8.521, 8.027], [-10.044, -2.859, 8.069], [-2.035, -2.853, 8.089], [-8.037, -5.554, 9.848], [-5.932, -4.353, 9.863], [-8.164, 0.109, 9.995], [-7.974, 5.675, 10.012], [-6.08, 1.378, 9.93], [-4.094, -0.038, 10.082], [-2.009, 1.308, 9.972], [-3.929, -5.738, 10.153], [-10.042, -4.168, 10.18], [-2.083, -4.108, 10.236], [-7.87, -7.197, 11.582], [-6.168, -2.894, 11.725], [-5.95, 2.968, 11.733], [-8.074, -1.462, 11.829], [-5.877, -8.559, 11.881], [-8.039, 4.214, 12.033], [-4.266, -1.386, 12.216], [-4.077, -6.989, 12.317], [-10.134, -2.86, 12.489], [-2.144, -2.844, 12.519], [-11.145, -5.335, 13.412], [-6.376, -0.435, 13.487], [-8.381, -6.16, 13.665], [-1.952, 1.149, 13.741], [-7.174, -3.86, 13.806], [-9.339, 0.499, 13.86], [-5.346, 1.971, 13.86], [-8.39, -1.698, 14.717], [-5.065, -2.689, 14.869], [-4.029, 0.009, 14.804], [-4.074, -8.956, 14.912], [-1.172, -1.057, 14.792], [-6.049, -5.629, 15.098], [-3.311, -6.322, 14.913], [-7.165, -8.27, 14.97], [-9.459, -4.232, 14.983], [-6.402, 3.974, 15.073], [-7.44, 1.381, 15.176], [-2.388, -3.443, 15.196], [-6.202, -0.739, 16.485], [-7.241, -3.533, 16.58], [-2.112, 1.178, 16.548], [-8.301, -6.391, 16.618], [-5.191, 2.062, 16.634], [-11.352, -5.394, 16.623], [-9.303, 0.236, 16.693], [-5.175, -7.369, 16.814], [-4.313, -4.516, 16.818], [-3.289, -1.619, 16.807], [-10.168, -2.459, 16.783], [-8.358, 3.144, 16.876], [-7.272, -8.286, 18.091], [-9.331, -4.511, 18.096], [-7.228, 1.161, 18.092], [-6.284, 3.995, 18.085], [-8.01, -1.545, 18.134], [-4.024, 0.377, 18.147], [-6.395, -5.5, 18.132], [-5.379, -2.599, 18.157], [-2.36, -3.604, 18.214], [-1.328, -0.657, 18.226], [-4.02, -9.152, 18.191], [-3.215, -6.333, 18.249], [-5.238, -7.314, 19.438], [-9.991, -2.467, 19.428], [-7.354, -3.598, 19.372], [-1.998, 1.374, 19.389], [-11.318, -5.501, 19.392], [-8.4, -6.443, 19.385], [-3.344, -1.681, 19.446], [-8.377, 3.02, 19.461], [-5.253, 2.158, 19.378], [-4.444, -4.547, 19.461], [-9.202, 0.255, 19.414], [-5.975, -0.546, 19.361], [-7.239, -8.243, 20.804], [-4.024, -9.11, 20.806], [-9.316, -4.505, 20.808], [-4.036, 0.378, 20.791], [-1.288, -0.688, 20.831], [-6.377, 3.969, 20.809], [-5.322, -2.594, 20.815], [-2.38, -3.621, 20.821], [-7.204, 1.198, 20.806], [-6.415, -5.505, 20.816], [-3.204, -6.358, 20.846], [-8.024, -1.547, 20.785], [-5.222, -7.305, 22.237], [-9.938, -2.436, 22.246], [-7.352, -3.582, 22.233], [-1.934, 1.377, 22.235], [-11.346, -5.458, 22.245], [-8.48, -6.47, 22.248], [-3.331, -1.677, 22.22], [-8.465, 2.987, 22.227], [-5.212, 2.165, 22.228], [-4.484, -4.592, 22.237], [-9.203, 0.252, 22.214], [-5.925, -0.538, 22.239], [-7.229, -8.22, 23.465], [-3.924, -9.043, 23.46], [-9.345, -4.508, 23.478], [-3.914, 0.405, 23.449], [-1.318, -0.706, 23.469], [-6.46, 3.936, 23.476], [-5.348, -2.627, 23.463], [-2.47, -3.674, 23.444], [-7.202, 1.217, 23.451], [-6.485, -5.542, 23.472], [-3.21, -6.356, 23.469], [-7.922, -1.506, 23.449], [-5.216, -7.284, 24.904], [-10.046, -2.478, 24.908], [-7.305, -3.555, 24.91], [-2.009, 1.351, 24.872], [-11.305, -5.416, 24.908], [-8.416, -6.431, 24.924], [-3.285, -1.687, 24.851], [-8.415, 3.009, 24.851], [-5.194, 2.156, 24.861], [-4.436, -4.571, 24.895], [-9.209, 0.251, 24.825], [-6.019, -0.593, 24.882], [-7.22, -8.204, 26.303], [-3.973, -9.042, 26.334], [-9.298, -4.484, 26.344], [-3.93, 0.338, 26.244], [-1.31, -0.698, 26.239], [-6.427, 3.946, 26.291], [-5.342, -2.624, 26.323], [-2.443, -3.689, 26.206], [-7.203, 1.206, 26.25], [-6.469, -5.484, 26.372], [-3.205, -6.345, 26.275], [-7.99, -1.516, 26.27]]}}], "notes_on_the_results": {"notes": ["in cell 1 the two interfaces together are rich in the semiconductor's anions, as the search could choose among a face's endings and add atoms; a real contact with fewer to draw on could have another barrier", "the chemical potentials given are in the middle of the range that the two crystals allow; the search could add or remove atoms at those, as if from a reservoir, and the interface energy includes what that gained; had the two crystals been their only source, with pure elements left over, the same cells would give about 0.9 J/m², or less if those elements reacted in turn", "in 2 of its 3 cells the two crystals have mixed, so the interface isn't abrupt: the barrier there is that of the mixed layer found, and not of the contact's own crystal and face, and the interface energy includes the heat of that reaction, as far as this thin cell and short search let it go"]}, "run_times": ["structure search with the learned potential PET-MAD, 3 runs (212 to 277 atoms): 983 to 1,635 s each on 16 vCPUs (AMD EPYC, Intel Xeon).", "r²SCAN relaxation in our DFT code, 3 runs (212 to 277 atoms): 287 to 963 s each on 60 vCPUs (AMD EPYC).", "r²SCAN single point in our DFT code (212 atoms): 576 s on 60 vCPUs (AMD EPYC).", "r²SCAN single point in our DFT code, 2 runs (230 to 277 atoms): 268 to 360 s each on 60 vCPUs (AMD EPYC)."]}